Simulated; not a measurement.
{"series": "Molecular crystals with Sb bonded to S, and no metal", "what_changes": "the molecule", "about": "These values are gathered from the members' own records, and the series may have further members that aren't given here. A pair of members is compared in the methods that have both. The methods disagree on it if two put it in opposite orders, each by more than any stated margin, and it's otherwise too close to tell if one is within that margin. Signs are counted likewise. A percentage is null where the mean size is within the margin. Agreement between methods doesn't show that they're right.", "quantities": [{"quantity": "the static energy of sublimation, in kJ/mol", "methods_and_checks": ["Plane-wave PAW DFT in VASP 6.6.1, at 520 eV, without spin–orbit coupling. rev-vdW-DF2 relaxed the crystal, with its cell and in its starting symmetry unless a mode at Γ proved clearly unstable, and the free molecule. r²SCAN-D4, r²SCAN+rVV10 and, in all but the dearest crystals, PBE0-D4 are single points on those structures. The compound is taken to stay this crystal and to evaporate whole: melting, other crystal forms, the loss of a ligand and decomposition weren't calculated, so a value doesn't show that it can be sublimed. In a check against measurements, rev-vdW-DF2 met our marks for enthalpies and temperatures, but missed our mark for changes between like compounds. They're mostly halides, carbonyls, cyclopentadienyls and β-diketonates, with no amide or alkoxide. Some vibrations, single points and gases' shapes were redone after its first scores. On 69 measured crystals the enthalpy's mean error was 13% in rev-vdW-DF2, 13% in r²SCAN-D4, 19% in r²SCAN+rVV10 and 11% in PBE0-D4, with biases of +8%, +3%, +17% and +3%. Part of that is the measurements', as two of one compound differ by 13% on average, in the 39 that have several. In rev-vdW-DF2 the change between 92 like pairs was off by 14 kJ/mol (81% of its mean size), with the right sign in 40 of the 53 changes of 10 kJ/mol or more. On 29, the kelvins at which a measured pressure is reached were off by 8%, 12%, 8% and 12%, in that order of methods, and the pressures by a mean 1.0, 1.6, 1.0 and 1.7 powers of ten. For the 16 metal-organics, hypothetical packings included, log10 of the calculated pressure over the measured one averaged +1.2, +1.9, +0.1 and +2.4, and 9 M(acac)3's entropies of sublimation were 12 to 20% too high, which r²SCAN+rVV10's high enthalpies offset. Hypothetical packings were off by 24% in 25 enthalpies and 15% in 6 temperatures, in rev-vdW-DF2. The worst temperature, ZrBr4's, was off by -44%."], "members": [{"member": "C12H27S3Sb (CC(C)(C)[S][Sb]([S]C(C)(C)C)[S]C(C)(C)C) in P6_3, COD 4001366", "rev-vdW-DF2": 130.9, "r²SCAN-D4": 110.3, "r²SCAN+rVV10": 124.8, "PBE0-D4": 114.4}, {"member": "C15H30N3S6Sb (CCN(CC)C(=S)[S][Sb]([S]C(=S)N(CC)CC)[S]C(=S)N(CC)CC) in P2_1/c, COD 2221056", "note": "Free C15H30N3S6Sb has 1 mode under 15 cm⁻¹ in size. Unless it's only a group's turning, such a mode swings too far in the harmonic model, and each may overstate the pressure two to four times.", "rev-vdW-DF2": 206.4, "r²SCAN-D4": 177.4, "r²SCAN+rVV10": 199.2, "PBE0-D4": 180.8}], "agreement": {"margin": 2.0, "all methods": {"on_each_member's_sign": {"agree": 2, "disagree": 0}, "on_each_pair's_order": {"agree": 1, "disagree": 0}}, "r²SCAN-D4 against rev-vdW-DF2": {"on_each_member's_sign": {"agree": 2, "disagree": 0}, "on_each_pair's_order": {"agree": 1, "disagree": 0}, "mean_difference": -24.8, "mean_absolute_difference_as_percent_of_the_mean_size": 14.7, "mean_absolute_difference_in_changes_between_members_as_percent_of_their_mean_size": 11.1}, "r²SCAN+rVV10 against rev-vdW-DF2": {"on_each_member's_sign": {"agree": 2, "disagree": 0}, "on_each_pair's_order": {"agree": 1, "disagree": 0}, "mean_difference": -6.65, "mean_absolute_difference_as_percent_of_the_mean_size": 3.9, "mean_absolute_difference_in_changes_between_members_as_percent_of_their_mean_size": 1.5}, "PBE0-D4 against rev-vdW-DF2": {"on_each_member's_sign": {"agree": 2, "disagree": 0}, "on_each_pair's_order": {"agree": 1, "disagree": 0}, "mean_difference": -21.0, "mean_absolute_difference_as_percent_of_the_mean_size": 12.5, "mean_absolute_difference_in_changes_between_members_as_percent_of_their_mean_size": 12.1}}}, {"quantity": "the temperature at which the crystal's vapour pressure is 133 Pa, in K", "methods_and_checks": ["Plane-wave PAW DFT in VASP 6.6.1, at 520 eV, without spin–orbit coupling. rev-vdW-DF2 relaxed the crystal, with its cell and in its starting symmetry unless a mode at Γ proved clearly unstable, and the free molecule. r²SCAN-D4, r²SCAN+rVV10 and, in all but the dearest crystals, PBE0-D4 are single points on those structures. The compound is taken to stay this crystal and to evaporate whole: melting, other crystal forms, the loss of a ligand and decomposition weren't calculated, so a value doesn't show that it can be sublimed. Every method shares rev-vdW-DF2's harmonic vibrations. The crystal has no thermal expansion or disorder, which overstates the entropy of sublimation and the pressure. The gas is ideal, with one conformer and any mirror image. Above its melting point the real pressure is the liquid's, which is lower. In a check against measurements, rev-vdW-DF2 met our marks for enthalpies and temperatures, but missed our mark for changes between like compounds. They're mostly halides, carbonyls, cyclopentadienyls and β-diketonates, with no amide or alkoxide. Some vibrations, single points and gases' shapes were redone after its first scores. On 69 measured crystals the enthalpy's mean error was 13% in rev-vdW-DF2, 13% in r²SCAN-D4, 19% in r²SCAN+rVV10 and 11% in PBE0-D4, with biases of +8%, +3%, +17% and +3%. Part of that is the measurements', as two of one compound differ by 13% on average, in the 39 that have several. In rev-vdW-DF2 the change between 92 like pairs was off by 14 kJ/mol (81% of its mean size), with the right sign in 40 of the 53 changes of 10 kJ/mol or more. On 29, the kelvins at which a measured pressure is reached were off by 8%, 12%, 8% and 12%, in that order of methods, and the pressures by a mean 1.0, 1.6, 1.0 and 1.7 powers of ten. For the 16 metal-organics, hypothetical packings included, log10 of the calculated pressure over the measured one averaged +1.2, +1.9, +0.1 and +2.4, and 9 M(acac)3's entropies of sublimation were 12 to 20% too high, which r²SCAN+rVV10's high enthalpies offset. Hypothetical packings were off by 24% in 25 enthalpies and 15% in 6 temperatures, in rev-vdW-DF2. The worst temperature, ZrBr4's, was off by -44%."], "members": [{"member": "C12H27S3Sb (CC(C)(C)[S][Sb]([S]C(C)(C)C)[S]C(C)(C)C) in P6_3, COD 4001366", "rev-vdW-DF2": 426.0, "r²SCAN-D4": 356.0, "r²SCAN+rVV10": 405.0, "PBE0-D4": 370.0}, {"member": "C15H30N3S6Sb (CCN(CC)C(=S)[S][Sb]([S]C(=S)N(CC)CC)[S]C(=S)N(CC)CC) in P2_1/c, COD 2221056", "note": "Free C15H30N3S6Sb has 1 mode under 15 cm⁻¹ in size. Unless it's only a group's turning, such a mode swings too far in the harmonic model, and each may overstate the pressure two to four times.", "rev-vdW-DF2": 593.0, "r²SCAN-D4": 507.0, "r²SCAN+rVV10": 572.0, "PBE0-D4": 517.0}], "agreement": {"margin": 5.0, "all methods": {"on_each_member's_sign": {"agree": 2, "disagree": 0}, "on_each_pair's_order": {"agree": 1, "disagree": 0}}, "r²SCAN-D4 against rev-vdW-DF2": {"on_each_member's_sign": {"agree": 2, "disagree": 0}, "on_each_pair's_order": {"agree": 1, "disagree": 0}, "mean_difference": -78.0, "mean_absolute_difference_as_percent_of_the_mean_size": 15.3, "mean_absolute_difference_in_changes_between_members_as_percent_of_their_mean_size": 9.6}, "r²SCAN+rVV10 against rev-vdW-DF2": {"on_each_member's_sign": {"agree": 2, "disagree": 0}, "on_each_pair's_order": {"agree": 1, "disagree": 0}, "mean_difference": -21.0, "mean_absolute_difference_as_percent_of_the_mean_size": 4.1, "mean_absolute_difference_in_changes_between_members_as_percent_of_their_mean_size": 0.0}, "PBE0-D4 against rev-vdW-DF2": {"on_each_member's_sign": {"agree": 2, "disagree": 0}, "on_each_pair's_order": {"agree": 1, "disagree": 0}, "mean_difference": -66.0, "mean_absolute_difference_as_percent_of_the_mean_size": 13.0, "mean_absolute_difference_in_changes_between_members_as_percent_of_their_mean_size": 12.0}}}]}